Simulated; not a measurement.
{"formula": "CaPtAu", "space_group": "Imma", "property": "optical response and colour of a metal", "method": {"name": "r²SCAN", "program": "dft", "known_error": "In our tests on 21 metals, its reflectance near 633 nm missed the measured one by 4 percentage points in the median, but by 19 to 28 in copper, TiN and AuAl₂, and in an earlier test by 38 in VN."}, "notes": ["The spectrum is that of independent particles, without local fields or spin–orbit coupling. The free electrons' damping isn't calculated, but taken as 0.1 eV. The transitions between bands are smeared by 0.1 eV, and their lifetimes, which would smooth peaks and dips, are left out.", "A reflectance is a flat surface's at normal incidence, and the colour is that of its mirror reflection in daylight. They and ε are means over polarisations. The film is free-standing and has that mean ε, and the sunlight is AM1.5G. The sphere is far smaller than the wavelength, and a value for a range is a mean over photon energy.", "r²SCAN puts the filled d bands of Au too high, so any transitions from them begin too low, in a true metal by some tenths of an eV.", "The lowest plasmon is taken as the first energy at which ε₁ rises through zero with an ε₂ under 2, or under 5 if that zero is sharp."], "values": {"unscreened_plasma_energy_of_free_electrons_eV": 3.85, "least_unscreened_plasma_energy_over_polarisations_eV": 3.61, "polarisation_of_plasmon_and_onset": "none, as they are those of the mean ε", "lowest_plasmon_eV": null, "interband_onset_eV": null, "reflectance_percent": {"450 nm": 55, "550 nm": 57, "633 nm": 62, "650 nm": 63}, "permittivity_at_633_nm": {"ε1": -8.1, "ε2": 17}, "interband_ε2": {"0.5 eV": 46, "0.75 eV": 54, "1 eV": 59, "1.25 eV": 34, "1.5 eV": 26, "2 eV": 16, "3 eV": 9.2, "5 eV": 4.6}, "plasmonic_quality_−ε1/ε2_at_633_nm": 0.47, "colour_CIELAB": {"L*": 81, "a*": 4, "b*": 3, "C*": 5}, "sunlight_absorbed_by_an_opaque_piece_percent": 37, "daylight_through_a_10_nm_film_percent": 29, "width_of_hyperbolic_range_eV": 0.0, "absorption_of_a_small_sphere_in_water_um2_per_um3": {"400 to 700 nm": 20, "700 to 1350 nm": 4.5}, "mean_interband_ε2_from_800_to_2500_nm": 45}, "structure": {"cell": {"a": 5.494, "b": 5.564, "c": 7.755}, "sites": [["Ca", "4e", 0, 0.25, 0.629], ["Pt", "4a", 0, 0, 0], ["Au", "4c", 0.25, 0.25, 0.25]], "relaxed_in": "r²SCAN", "starting_structure": "a calculated one from the Alexandria database"}, "ground_state": {"method": "r²SCAN", "program": "dft", "energy_above_hull_meV_per_atom": 49, "magnetic_order": "none"}, "notes_on_the_results": {"notes": ["The free electrons' plasma energy is 3.85 eV (4.0 along a, 3.6 along b and 3.9 along c). The mean ε₁ first rises through zero at 0.56 eV, but with an ε₂ of 55 that is too damped to count as a plasmon. The mean ε has no plasmon up to 24 eV.", "Up to 8 eV, the mean ε₂ of the transitions between bands has local peaks of 61 at 0.9 eV and 4.7 at 7.1 eV. It is already over 1 at 0.3 eV, the lowest energy that is looked at, so no onset is given.", "At 633 nm, depending on the polarisation, it reflects 61% along a, 65% along b and 61% along c, a contrast of 4 points.", "The absorption of a small sphere of it in water has no strong, clear peak between 0.5 and 5 eV, but rises to 86 μm² per μm³ by 5 eV. The sphere's plasmon needs ε₁ near −3.5 and a small ε₂.", "From 5.29 eV to 6.38 eV, ε₁ is negative for one polarisation and positive for another, and that is the widest of several such stretches. But to count as hyperbolic it has to be larger in size than ε₂ in both, and no such range is 0.05 eV wide. Within that stretch it comes nearest at 5.47 eV, where ε is −0.72 + 4.3i along a, 0.55 + 3.2i along b and 0.31 + 3.8i along c."]}, "run_times": {"this_property": ["r²SCAN single point with independent-particle optics (6 atoms, 8×8×8 k-mesh, 103 bands, k·p interpolation between the k-points): 81 s on 4 vCPUs (AMD EPYC)."]}}